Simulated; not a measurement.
{"formula": "Sc5Ge4", "space_group": "Pnma", "property": "Bader charges", "method": {"name": "r²SCAN, with Bader's analysis of the density", "program": "our DFT code", "known_error": "In our tests on over 100 crystals, our DFT code's and VASP's mean charges of an element differed by 0.01 e in the median, and by about 0.3 e at most, in perchlorates, where our DFT code's match a calculation with all the electrons."}, "notes": ["Sites are numbered by element in the order of the structure's list, and are given only where an element's atoms differ by 0.05 e or more.", "A Bader charge is not an oxidation state: in a salt it's usually smaller, and in an alloy it also counts how the atoms share the space.", "Our own script averages the atoms' charges, and gives any maximum of the density on a bond between two like atoms of a non-metal or metalloid to those atoms.", "Electrons between the atoms, as in an electride, count as an atom's unless the density has a maximum there."], "structure": {"cell": {"a": 7.159, "b": 13.774, "c": 7.228}, "sites": [["Sc", "4c", 0.2119, 0.25, 0.0025], ["Sc", "8d", 0.0321, 0.1007, 0.6764], ["Sc", "8d", 0.1213, 0.6193, 0.8384], ["Ge", "4c", 0.0791, 0.25, 0.3804], ["Ge", "4c", 0.3396, 0.25, 0.6413], ["Ge", "8d", 0.2192, 0.0433, 0.0317]], "relaxed_in": "r²SCAN", "starting_structure": "a calculated one from the Materials Project"}, "values": {"mean_charges_e": {"Sc": 1.51, "Ge": -1.89}, "charges_of_unlike_sites_e": {"Sc1": 1.48, "Sc2": 1.54, "Sc3": 1.5, "Ge1": -1.81, "Ge2": -1.81, "Ge3": -1.97}, "mean_basin_volumes_Å3": {"Sc": 11.9, "Ge": 29.6}}, "ground_state": {"method": "r²SCAN", "program": "our DFT code", "energy_above_hull_meV_per_atom": 0, "magnetic_order": "none"}, "run_times": {"this_property": ["Our DFT code, r²SCAN single point with Bader charges (36 atoms, 144 k-points): 58 s on 16 vCPUs (AMD EPYC)."]}}